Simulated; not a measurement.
{"step": "Al(N(CH3)2)3Cl* → Al(N(CH3)2)3* + Cl*", "face": "θ-CuAl₂(101)", "about": "Part of a network of reactions for the thermal atomic layer deposition of CuAl2 on itself. The slab was cut from the crystal at rev-vdW-DF2's lattice (a = 6.044, c = 4.870 Å), and is 6.3 Å thick, with its lowest 42% of atoms held and Al and Cu outermost. In rev-vdW-DF2 its surface energy is 20% above that of the lowest face that was tried, (001), at chemical potentials midway between those of the film's equilibria with its two neighbouring solids. In rev-vdW-DF2's tests of this slab with Cl, CO and an adatom, a finer k-mesh than the energies' moved an energy of adsorption by up to 0.03 eV (2.5%), a wider cell (where the site was the same) by 0.01 eV (1.1%), and more held layers by 0.11 eV (10.4%), where the percentages are of those energies' mean size. By rev-vdW-DF2's static energies this ending would take up more Al even at the film's Al-poor limit, so a lone fragment here binds to a face that would probably be partly covered. The film is taken to be this form of the crystal, though it may grow in another, or be amorphous.", "method": "Plane-wave PAW DFT in our DFT code. rev-vdW-DF2 made the structures and vibrations, from starts that learned potentials proposed, and r²SCAN+rVV10, optB88-vdW and RPBE are single points on those structures. optB88-vdW is close kin to rev-vdW-DF2, so their agreement shows little, and RPBE has no dispersion, so it binds large fragments too weakly. A star marks what is adsorbed. Each fragment is alone in its cell on a clean face, where a film that grows is crowded and rough. Energies are electronic, with no zero-point energy unless they say so. The slab is Al64Cu32, with its lowest 40 atoms held, in a cell of 1.88 nm² by 25 Å, with a dipole correction. Its k-mesh is 2×2 shifted for structures and 2×2 shifted for energies, which are extrapolated from a Gaussian smearing of 0.2 eV. Each energy had a search for lower electronic states. rev-vdW-DF2's also tested for a magnet, and the other methods have spin only where it found one. Wavenumbers are with the slab held still, so by the reduced mass the stretch of a bond to one of its atoms is too low, by up to about half where that atom is much the lighter. Reactants and products are each at their lowest found, and apart, from runs that aren't among those timed here. For a metal complex that any cycle doses, a whole silane, H2, O2, O3 and N2O, that is only among the forms in which it lands from the gas. Atoms count as bonded within 1.22 times the sum of their covalent radii plus 0.1 Å, and hollows of different stacking aren't told apart.", "search": "The learned potential PET-MAD began 18 scans and 40 guesses with the bonds half made, and refined the lowest, which it also tried at 24 other places. Another learned potential climbed from 32 copies of the lowest tops. DFT tried 3 of the lowest paths, and a lower one may exist. Moves between sites and conformers are taken to be faster than the step. One calculator jumped between all these structures, which is the likely cause of any warning on its trajectory's energy.", "known_errors": ["Against 15 barriers of small molecules on Ru, Rh, Ir and NiAl, derived from measurements (three are those of functionals that match molecular beams, one of them RPBE), the mean absolute error was 0.41 eV (46% of the mean size) in rev-vdW-DF2, 0.50 (55%) in r²SCAN+rVV10, 0.35 (39%) in optB88-vdW and 0.16 (18%) in RPBE. On average rev-vdW-DF2 put the 7 from the gas 0.56 eV (77%) too low, the 5 splittings on the surface 0.29 eV (31%) too low and the 3 recombinations 0.28 eV (22%) too high. In rev-vdW-DF2, 29 differences between them of over 0.2 eV (0.87 on average) were 58% off, and 86% had the right sign. So rev-vdW-DF2 missed our pass mark (0.2 eV and 25%, with differences under 50% off and 85% right in sign). RPBE met it. Trends between faces are barely tested. No measured case had a halogen, a precursor or a large ligand, or was on Mo or a silicide.", "In all 26 whole reactions that were checked against tabulated enthalpies (of metal halides, carbonyls and RuO₄), all four methods put the way from the gaseous precursor to the film too far uphill, by a mean 1.6 to 1.9 eV a molecule (47% to 57% of the mean size). Their spread doesn't show this error, and how it's shared among the steps is unknown.", "A random 162 steps were searched again on PET-MAD alone, about three times as hard and from another seed. In rev-vdW-DF2 its top was over 0.1 eV lower (about 14% of a typical barrier) in 24, and that much higher in 11. Only 10 of the lower ones were converged saddles that lead to the products, and those were at most 0.5 eV lower.", "As a test of the program alone, VASP made r²SCAN+rVV10 single points on the same structures for 1099 steps of smaller fragments without spin. Its barriers differed from our DFT code's by a mean 0.004 eV (0.6% of their mean size), and by at most 0.03."], "outcome": "The top is a saddle that was converged on DFT's forces, with a negative curvature along its mode. DFT relaxations from its two sides gave the structures before and after it. Those could stop at 0.05 eV/Å, so either may be a shelf and no true minimum.", "top_above_the_reactants_eV": {"rev-vdW-DF2": 0.82, "r²SCAN+rVV10": 0.82, "optB88-vdW": 0.81, "RPBE": 0.55, "range": "0.27 eV, 36% of their mean size (0.01 eV without RPBE)"}, "reaction_energy_eV": {"rev-vdW-DF2": -0.02, "r²SCAN+rVV10": -0.11, "optB88-vdW": -0.01, "RPBE": -0.35, "range": "0.34 eV, 278% of their mean size (0.10 eV without RPBE)", "signs": "too near zero to tell"}, "rates": {"about": "By transition-state theory, at kT/h over the highest in free energy of the top and the two sides, with no tunnelling, diffusion or count of equivalent paths. Where two fragments meet, a constant is per site, and is to be multiplied by both coverages. The adsorbate's atoms vibrate harmonically on a rigid slab, with imaginary modes and those under 50 cm⁻¹ raised to that, which understates the entropy of what is loosely bound.", "°C": [200, 300, 400], "forward": {"rev-vdW-DF2_zero_point_change_to_the_top_eV": -0.04, "rev-vdW-DF2_prefactor_over_the_top_at_300_°C_per_s": "6.2e+13", "log10_rate_constant_per_s": {"rev-vdW-DF2": [5.4, 6.9, 8.0], "r²SCAN+rVV10": [5.4, 6.9, 8.0], "optB88-vdW": [5.5, 7.0, 8.1], "RPBE": [8.3, 9.3, 10.0], "range": [2.9, 2.4, 2.0], "range_without_RPBE": [0.1, 0.1, 0.1]}}, "backward": {"rev-vdW-DF2_zero_point_change_to_the_top_eV": 0.02, "rev-vdW-DF2_prefactor_over_the_top_at_300_°C_per_s": "9.6e+11", "log10_rate_constant_per_s": {"rev-vdW-DF2": [2.9, 4.5, 5.6], "r²SCAN+rVV10": [1.8, 3.6, 4.8], "optB88-vdW": [3.1, 4.6, 5.7], "RPBE": [2.2, 3.9, 5.1], "range": [1.3, 1.0, 0.9], "range_without_RPBE": [1.3, 1.0, 0.9]}}}, "in_rev-vdW-DF2": {"apart": {"Al(N(CH3)2)3Cl*": "Al to 2 Al and 1 Cu; N to 1 Al (×3)", "Al(N(CH3)2)3*": "Al to 2 Al and 1 Cu; N to 1 Al (×2)", "Cl*": "Cl to 1 Al and 1 Cu"}, "along_the_path": {"before": {"eV_against_the_top_on_the_structures_mesh": -0.1, "parting_Al1–Cl29_Å": 2.21, "bonded": "N to 1 Al (×2)"}, "top": {"eV_against_the_top_on_the_structures_mesh": 0.0, "parting_Al1–Cl29_Å": 2.44, "bonded": "Al to 1 Al and 1 Cu; N to 1 Al (×2); Cl to 1 Al"}, "after": {"eV_against_the_top_on_the_structures_mesh": -0.43, "parting_Al1–Cl29_Å": 4.34, "bonded": "Al to 2 Al and 1 Cu; N to 1 Al (×2); Cl to 1 Al and 1 Cu"}}, "at_the_top": {"bonds_to_the_slab_Å": {"Al1–Cu(s)": [3.0], "Al1–Al(s)": [3.05], "N15–Al(s)": [1.98], "N24–Al(s)": [2.1], "Cl29–Al(s)": [2.39]}, "own_bonds_Å": {"Al1–N6": 1.82, "C2–N6": 1.45, "N6–C7": 1.46, "Al1–N15": 1.98, "C11–N15": 1.49, "N15–C16": 1.49, "Al1–N24": 1.94, "C20–N24": 1.49, "N24–C25": 1.49, "Al1–Cl29": 2.44}, "bader_charge_e": -1.06, "bader_charges_e": {"Al1": 2.36, "C2": 0.36, "N6": -1.38, "C7": 0.34, "C11": 0.27, "N15": -1.51, "C16": 0.26, "C20": 0.28, "N24": -1.48, "C25": 0.26, "Cl29": -0.86}, "work_function_eV": {"clean": 4.58, "with_it": 3.91}, "d_band_centre_of_the_bonded_atoms_when_clean_eV": -3.3, "largest_move_of_a_slab_atom_Å": 0.69, "wavenumbers_cm-1": "43i 36 55 69 75 87 99 128 134 155 170 177 192 201 203 211 224 228 234 243 251 269 299 308 328 358 372 392 441 484 514 547 608 862 865 966 996 1003 1055 1066 1069 1075 1079 1083 1123 1132 1137 1139 1192 1195 1250 1374 1381 1394 1401 1410 1413 1419 1421 1426 1429 1433 1436 1440 1446 1451 1455 1457 1472 2830 2848 2863 2877 2900 2906 2910 2919 2966 2970 2970 2984 2992 3002 3006 3008 3025 3032", "structure_Å": "Al1 0.00 0.00 2.47; C2 -0.54 0.01 5.37; H3 -0.04 -0.55 6.18; H4 -0.86 0.98 5.81; H5 -1.44 -0.54 5.10; N6 0.36 0.20 4.25; C7 1.55 0.91 4.70; H8 1.29 1.90 5.15; H9 2.09 0.33 5.47; H10 2.25 1.11 3.87; C11 0.75 -2.78 2.67; H12 -0.21 -3.18 2.32; H13 1.52 -3.56 2.49; H14 0.70 -2.58 3.75; N15 1.11 -1.54 1.93; C16 2.53 -1.24 2.29; H17 2.64 -1.19 3.38; H18 3.20 -2.02 1.89; H19 2.84 -0.27 1.85; C20 -2.44 -1.55 2.67; H21 -2.06 -2.44 2.14; H22 -3.54 -1.55 2.55; H23 -2.20 -1.65 3.74; N24 -1.88 -0.31 2.07; C25 -2.64 0.85 2.61; H26 -2.46 0.97 3.70; H27 -3.71 0.70 2.45; H28 -2.33 1.78 2.11; Cl29 0.43 2.36 2.06; Cu(s) 0.24 0.75 -0.43; Al(s) 0.82 -1.54 -0.03; Al(s) -1.95 -0.45 -0.03; Al(s) 0.25 3.39 -0.09"}}, "notes": ["Whatever has over nine atoms other than H is in a wider cell than the rest. Each energy is taken against its own cell's clean slab."], "doubts": ["Some of these results are doubtful; see the notes after them."], "notes_on_the_results": {"doubts": ["Al(N(CH3)2)3Cl* moves an atom of the slab by 0.77 Å, so it doesn't simply lie on the face as that was cut."]}, "run_times": ["a search for a fragment's poses with the learned potential PET-MAD (125 atoms): 856 s on 16 vCPUs (Intel Xeon).", "a search for a step's saddles with the learned potential PET-MAD (125 atoms): 2,649 s on 16 vCPUs (Intel Xeon).", "rev-vdW-DF2 search for a saddle and its ends in our DFT code, with the learned potential PET-MAD choosing the steps (125 atoms): 2,467 s on 16 vCPUs (Intel Xeon).", "rev-vdW-DF2 relaxation of a slab in our DFT code (96 atoms): 142 s on 16 vCPUs (Intel Xeon).", "rev-vdW-DF2 single point on a slab in our DFT code, with a search for lower electronic states, 3 runs (96 to 125 atoms): 40 to 200 s each on 16 vCPUs (AMD EPYC, Intel Xeon).", "r²SCAN+rVV10 single point on a slab in our DFT code, with a search for lower electronic states, 2 runs (96 to 125 atoms): 125 to 136 s each on 16 vCPUs (AMD EPYC, Intel Xeon).", "optB88-vdW single point on a slab in our DFT code, with a search for lower electronic states, 2 runs (96 to 125 atoms): 31 to 58 s each on 16 vCPUs (AMD EPYC).", "RPBE single point on a slab in our DFT code, with a search for lower electronic states, 2 runs (96 to 125 atoms): 27 to 99 s each on 16 vCPUs (AMD EPYC, Intel Xeon).", "searches for saddles and their ends with a learned potential, and not DFT (125 atoms): 33 s on one shared H100.", "rev-vdW-DF2 force constants of an adsorbate by finite differences in our DFT code, 5 runs (125 atoms): 717 to 1,170 s each on 16 vCPUs (AMD EPYC, Intel Xeon)."]}